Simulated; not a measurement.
{"formula": "Mg2Co3P", "space_group": "P6_3/mmc", "property": "relaxed structure and formation energy", "method": {"name": "r²SCAN", "program": "dft", "known_error": "On magnetic metals in our tests, it missed measured formation enthalpies by 0.08 eV per atom and volumes by 2% on average. Its competing phases and elements may have used any of our builds. Put on one zero, their energies agreed within 0.13 meV per atom in nine of ten, but about one magnetic run in fifty ended in another state."}, "notes": ["A learned potential took the relaxation's first steps, and DFT finished it. No distortion of lower symmetry was looked for, except any that an order of spins or orbitals brings, so the crystal may be unstable against one.", "The hull is built from a list of measured and predicted phases of these elements, in the same method. Most of those were relaxed by a learned potential and then loosely by DFT, which in a few left the potential's cell as it was.", "In our tests the cohesive energies of 22 transition metals missed by 0.4 eV per atom on average, and a compound carries its elements' errors in proportion.", "The states at the Fermi level are averaged over about 0.1 eV.", "The formation energy is relative to hcp Mg, ferromagnetic fcc Co (lower in r²SCAN than its usual form) and black P (measured enthalpies usually start from red P or else from white P, which lies higher).", "r²SCAN puts the magnetic metals Cr, Fe and Co too low in energy beside many of their compounds, so one that has been made can seem unstable, most of all where that element is among its competing phases. In our tests, the formation energies of CoSb, Co₂P, Zr₂Co, HfCo₂, FeGe, FeSi and Cr₃Si lay about 0.1 to 0.2 eV per atom above measured ones, but those of Pt's alloys with Cr or Fe (CrPt₃, FePt, FePt₃ and Fe₃Pt) lay about as far below.", "r²SCAN can give a metal moments that are too large, or that the real one lacks, and can choose the wrong order."], "values": {"formation_energy_eV_per_atom": -0.272, "energy_above_hull_meV_per_atom": 71, "cohesive_energy_eV_per_atom": 3.77, "band_gap_eV": 0.0, "states_at_fermi_level_per_eV_per_atom": 0.37, "unenhanced_sommerfeld_coefficient_mJ_per_K2_per_mol_of_atoms": 0.88, "density_g_per_cm3": 5.48, "volume_Å3_per_atom": 12.95, "magnetic_order": "antiferromagnetic", "kind_of_order_is_decided_in_this_method": true, "net_moment_μB_per_formula_unit": 0.0, "dimensions_of_bonding": 3, "is_polar": false, "nearest_neighbours_Å": {"Co–P": 2.37, "Mg–Co": 2.74}, "neighbours": {"Mg": "9 Co (3 at 2.74 and 6 at 2.81 Å), 4 Mg (1 at 2.80 and 3 at 2.98 Å) and 3 P at 2.86 Å", "Co": "2 P at 2.37 Å, 4 Co (2 at 2.38 and 2 at 2.50 Å) and 6 Mg (2 at 2.74 and 4 at 2.81 Å)", "P": "6 Co at 2.37 Å and 6 Mg at 2.86 Å [PCo₆Mg₆ icosahedron]"}, "lowest_mixture_of_other_formulas": [{"formula": "Co", "share_of_atoms": 0.5}, {"formula": "Mg3P2", "space_group": "Ia-3", "share_of_atoms": 0.417, "formation_energy_eV_per_atom": -0.824, "structure_is_from": "the Materials Project"}, {"formula": "Mg", "share_of_atoms": 0.083}], "energy_above_that_mixture_meV_per_atom": 71}, "structure": {"cell": {"a": 4.876, "c": 7.546}, "sites": [["Mg", "4f", "1/3", "2/3", 0.0647], ["Co", "6h", 0.8292, 0.6584, 0.25], ["P", "2a", 0, 0, 0]], "relaxed_in": "r²SCAN", "before_relaxation": {"source": "a calculated one from the Open Quantum Materials Database", "space_group": "P6_3/mmc", "cell": {"a": 4.929, "c": 7.175}, "sites": [["Mg", "4f", "1/3", "2/3", 0.0639], ["Co", "6h", 0.8308, 0.6616, 0.25], ["P", "2a", 0, 0, 0]]}}, "notes_on_the_results": {"notes": ["Through its 3 P, Mg shares edges with 3 Mg, and corners with 9 Mg (Mg–P–Mg 117 to 180°). That count leaves out Co.", "Another structure of this formula, one built by analogy with a form of Mg₂Ni₃P, in space group R-3m, lies 18 meV per atom above the crystal."]}, "run_times": {"relaxation_and_ground_state": ["The learned potential PET-OMat, first guess at the structure, which DFT may not use (12 atoms): 9 s on 4 vCPUs (AMD EPYC).", "r²SCAN single point, 4 runs (12 atoms): from 10 s (384 k-points, light settings) to 25 s (384 k-points, spin-polarised, light settings) on 4 vCPUs, summing to 69 s.", "r²SCAN single point, 14 runs (spin-polarised): from 9 s (12 atoms, 700 k-points) to 43 s (24 atoms, 192 k-points, light settings) on 16 vCPUs, summing to 4.6 min.", "r²SCAN relaxation, 4 runs (12 atoms, spin-polarised): from 10 s (700 k-points, 4 steps) to 38 s (384 k-points, 7 steps) on 16 vCPUs, summing to 73 s.", "r²SCAN single point with band energies (12 atoms, 700 k-points, bands at 138 k-points, spin-polarised): 30 s on 16 vCPUs (AMD EPYC).", "Together these used 1.8 vCPU-hours."]}}